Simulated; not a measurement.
{"formula": "Ni5CuGa2", "space_group": "Pbam", "property": "magnetic ground state among collinear orders", "method": {"name": "r²SCAN", "program": "dft", "known_error": "On metals of V to Ni other than oxides and halides in our tests, it told rightly whether a magnet has a net moment or is an antiferromagnet in 82 of 96, made strong magnets' net moments 14% too large on average, and gave moments to 13 of 22 that have no magnetic order. Its competing phases and elements may have used any of our builds. Put on one zero, their energies agreed within 0.13 meV per atom in nine of ten, but about one magnetic run in fifty ended in another state."}, "notes": ["The moments are spins alone, and a site's is that within a sphere whose radius is about 0.4 of its atom's shortest bond.", "A label such as Ni1 counts that element's sites, in the structure's order.", "Moments that are too large can reverse the polarisation's sign, as they do in iron.", "In our tests r²SCAN made most magnetic metals' net moments too large, a few by over half. A weak moment can be several times too large, and even a large one may not be real."], "caution": "Some of these results are doubtful; see the notes after them.", "values": {"magnetic_order": "ferromagnetic", "kind_of_order_is_decided_in_this_method": true, "net_moment_μB_per_formula_unit": 0.83, "magnetisation_T": 0.11, "site_moments_μB": {"Ni1": 0.17, "Ni2": 0.23, "Ni3": 0.18}, "spin_polarisation_at_fermi_level_percent": -62, "list_of_orders": [{"order": "parallel spins", "energy_meV_per_magnetic_atom": 0}, {"order": "no moments", "energy_meV_per_magnetic_atom": 5.4}]}, "structure": {"cell": {"a": 4.99, "b": 9.978, "c": 3.598}, "sites": [["Ni", "2a", 0, 0, 0], ["Ni", "4g", 0.0155, 0.2501, 0], ["Ni", "4h", 0.2392, 0.6236, 0.5], ["Cu", "2c", 0, 0.5, 0], ["Ga", "4h", 0.2345, 0.8714, 0.5]], "relaxed_in": "r²SCAN", "starting_structure": "a calculated one from the Alexandria database"}, "ground_state": {"method": "r²SCAN", "program": "dft", "energy_above_hull_meV_per_atom": 13}, "notes_on_the_results": {"notes": ["By their coarse meshes of k-points, the list's energies can be several meV off.", "The polarisation is averaged over about 0.1 eV, and is negative since it favours the minority spin.", "DFT often gives a metal weak moments that the real one lacks, so this one's may not be real.", "This is the lowest state found from eight collinear starts. The list's distances and energies, per Ni, are from rougher runs with fewer k-points, on the structure relaxed from parallel spins. With the two compared states relaxed and with the full k-points, the best other state lies 4.9 meV per Ni higher."]}}